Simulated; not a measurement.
{"formula": "MnRuPtAl", "space_group": "F-43m", "property": "orbital make-up of the electronic states", "method": {"name": "r²SCAN, with Löwdin's projections of the states", "program": "our DFT code", "known_error": "In our tests on 61 crystals, our DFT code and VASP agreed within 0.05 eV on a centre and 1 point on a share nine times in ten, but another choice of orbitals often changes a share by 10 to 60% of itself, and typically moves a centre by 0.1 eV, or by 0.3 for an early metal's d and 0.7 for a metal's p."}, "notes": ["Our DFT code projects the states on free atoms' orbitals, made orthogonal by Löwdin's method, and our own script averages over energy, so counts and shares are approximate.", "A shell's centre is the mean energy of the middle 80% of its filled states, over all its element's atoms, and its marks are the means around their 10% and 90% points. Its count includes its share of the bonds, so a formally empty shell has one too.", "Energies are from the Fermi level, and states are counted down to −12 eV, or −17 for Al 3p. A shell may have gaps between its marks, so its centre is a mean and needn't be a level. Weight in a distant band can pull a mark far out, and the centre too.", "Densities of states are of both spins, and are converged to about 5%, except beside narrow peaks and in dips. Those at the Fermi level are averaged over about 0.1 eV, so beside a steep edge they take in its tail.", "The rest of the states lies in shells that aren't named, such as most elements' outer s, or in no orbital, as between the atoms. Most metals' empty p shells aren't projected on, so their neighbours' counts and shares take in part of that weight.", "These states are calculated without spin–orbit coupling, which would split Pt 5d.", "The remaining notes are on the crystal's structure and ground state.", "r²SCAN can give a metal moments that are too large, or that the real one lacks, and can choose the wrong order."], "caution": "The crystal's structure or ground state is in some doubt; see the notes after the results.", "values": {"filled_shells": {"Mn 3d": {"electrons_per_atom": 5.5, "centre_eV": -2.91, "lower_mark_eV": -5.2, "upper_mark_eV": -1.0}, "Ru 4d": {"electrons_per_atom": 7.6, "centre_eV": -2.37, "lower_mark_eV": -5.3, "upper_mark_eV": -0.7}, "Pt 5d": {"electrons_per_atom": 9.0, "centre_eV": -4.31, "lower_mark_eV": -5.9, "upper_mark_eV": -1.9}, "Al 3p": {"electrons_per_atom": 2.3, "centre_eV": -4.18, "lower_mark_eV": -7.0, "upper_mark_eV": -1.3}}, "states_at_the_fermi_level_per_eV_per_atom": 0.33, "mean_states_per_eV_per_atom_in_ranges_from_the_fermi_level": {"−1.5 to 0 eV": 0.66, "−0.3 to 0 eV": 0.38, "0 to 0.3 eV": 0.34, "0 to 1.5 eV": 0.41}, "shares_at_the_fermi_level_percent": {"Ru 4d": 47, "Mn 3d": 22, "Pt 5d": 11, "Al 3p": 9, "the rest": 11}, "states_at_the_fermi_level_per_eV_per_atom_of_its_element": {"Mn 3d": 0.29, "Ru 4d": 0.61, "Pt 5d": 0.14, "Al 3p": 0.12}}, "structure": {"cell": {"a": 6.058}, "sites": [["Mn", "4a", 0, 0, 0], ["Ru", "4c", 0.25, 0.25, 0.25], ["Pt", "4d", 0.75, 0.75, 0.75], ["Al", "4b", 0.5, 0.5, 0.5]], "relaxed_in": "r²SCAN", "starting_structure": "a calculated one from the Alexandria database"}, "ground_state": {"method": "r²SCAN", "program": "our DFT code", "energy_above_hull_meV_per_atom": 45, "magnetic_order": "antiferromagnetic"}, "notes_on_the_results": {"notes": ["Within 1.5 eV of the Fermi level the density of states, per eV and atom and averaged over about 0.1 eV, is highest (1.20) at the lower end of that range. Within 1.5 eV of the Fermi level it is lowest (0.26) at +0.50 eV.", "The remaining notes are on the crystal's structure and ground state.", "In its magnetic order, a distortion shifts atoms by up to 0.03 Å, which is averaged out in the structure that is given."]}, "run_times": {"this_property": ["Our DFT code, r²SCAN single point with density of states (16 atoms, 10×10×10 k-mesh, 18×18×18 k-mesh for the density of states, spin-polarised): 5.6 min on 16 vCPUs (Intel Xeon)."]}}